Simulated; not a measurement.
{"formula": "Li2ZnSnS4", "space_group": "Pc", "property": "Bader charges", "method": {"name": "r²SCAN, with Bader's analysis of the density", "program": "our DFT code", "known_error": "In our tests on over 100 crystals, our DFT code's and VASP's mean charges of an element differed by 0.01 e in the median, and by about 0.3 e at most, in perchlorates, where our DFT code's match a calculation with all the electrons."}, "notes": ["A Bader charge is not an oxidation state: in a salt it's usually smaller, and in an alloy it also counts how the atoms share the space.", "Our own script averages the atoms' charges, and gives any maximum of the density on a bond between two like atoms of a non-metal or metalloid to those atoms.", "The values leave out spin–orbit coupling.", "The remaining notes are on the crystal's structure and ground state.", "The gap in r²SCAN is typically 20 to 30% too narrow, by our tests."], "structure": {"cell": {"a": 6.393, "b": 6.734, "c": 10.211, "beta": 128.72}, "sites": [["Li", "2a", 0, 0.1633, 0], ["Li", "2a", 0.253, 0.3346, 0.7535], ["Zn", "2a", 0.7475, 0.3263, 0.2506], ["Sn", "2a", 0.4989, 0.1724, 0.5024], ["S", "2a", 0.116, 0.1799, 0.4964], ["S", "2a", 0.3832, 0.3271, 0.2529], ["S", "2a", 0.6262, 0.1657, 0.0087], ["S", "2a", 0.866, 0.3446, 0.7487]], "relaxed_in": "r²SCAN", "starting_structure": "a calculated one from the Materials Project"}, "values": {"mean_charges_e": {"Li": 0.89, "Zn": 0.97, "Sn": 1.63, "S": -1.09}, "mean_basin_volumes_Å3": {"Li": 3.7, "Zn": 13.4, "Sn": 18.3, "S": 33.1}}, "ground_state": {"method": "r²SCAN", "program": "our DFT code", "energy_above_hull_meV_per_atom": 0, "magnetic_order": "none"}, "run_times": {"this_property": ["Our DFT code, r²SCAN single point with Bader charges (16 atoms, 120 k-points): 11 s on 16 vCPUs (AMD EPYC)."]}}